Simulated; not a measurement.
{"formula": "Ag3CuI4", "space_group": "I-42m", "property": "lattice thermal conductivity", "of": {"temperature_K": 300}, "method": {"name": "the phonons' Boltzmann equation with three-phonon, four-phonon and isotope scattering, and wave-like tunnelling between branches, on forces from r²SCAN+rVV10", "program": "The DFT code, phono3py 4.13 and FourPhonon 1.3, with our own scripts for the force constants", "known_error": "In our tests near 300 K, some in PBEsol, crystals that were too anharmonic for this method or had imaginary modes came out at 0.3 to 4 times the measured value."}, "notes": ["Ag and Cu are ordered here on sites with like surroundings, over which a real sample may mix them at random. The conductivity is the ordered model's. Scattering by disorder is left out, so the disordered alloy's may be several times lower, above all where it mixes unlike masses.", "An element's sites are numbered in the order in which the structure lists them.", "Wavevectors q are in the reciprocal axes of the conventional cell.", "The values leave out spin–orbit coupling.", "The remaining notes are on the crystal's structure and ground state.", "r²SCAN binds monovalent Cu in halides too weakly against divalent Cu and the metal, by 0.3 to 0.5 eV for each Cu atom in our tests against measurement. So it makes the real CuCl, CuBr and CuI unstable, and halides with less Cu too stable.", "r²SCAN+rVV10 puts Cu's and Ag's filled d levels too high, so such a compound's gap is typically 1 to 2 eV too narrow, and can close.", "With spin–orbit coupling a gap in r²SCAN+rVV10 is usually too narrow, so it needn't be nearer the real one than the gap without."], "caution": "Some of these results are doubtful; see the notes after them.", "structure": {"cell": {"a": 6.388, "c": 12.708}, "sites": [["Ag", "2a", 0, 0, 0], ["Ag", "4d", 0, 0.5, 0.25], ["Cu", "2b", 0, 0, 0.5], ["I", "8i", 0.2344, 0.2344, 0.382]], "relaxed_in": "r²SCAN+rVV10", "starting_structure": "a calculated one from the Alexandria database"}, "values": {"conductivity_W_per_m_K": null}, "ground_state": {"method": "r²SCAN+rVV10", "program": "dft", "energy_above_hull_meV_per_atom": 26, "magnetic_order": "none"}, "notes_on_the_results": {"notes": ["The conductivity isn't settled, since in displacements as large as thermal motion's at 300 K the cubic forces are 35.4% of the harmonic ones, and we trust force constants of the lattice at rest only up to 30%. The fitted force constants give no imaginary phonon.", "Its phonons' widths are on average 17.9% of their frequencies, counting none as over 100%, where we trust this perturbation theory only up to 8%. Without four-phonon scattering, whose calculated rates are unsure once they are so high, the mean width would be 8.9%. The solution itself came to 0.32 W/(m K), as a mean over directions. That and the figures below may be far off, and count as no values. In our tests, crystals that were too anharmonic mostly came out at 0.4 to 0.9 times their measured conductivities, but CuI at 4 times. The force constants were fitted to the forces in 140 randomly displaced supercells, with Born charges found by perturbation theory with r²SCAN.", "By direction, the solution came to 0.32 W/(m K) in the plane of a and b, and 0.31 along c.", "The heat capacity is 1.26 MJ/(m³ K). In displacements as large as classical thermal motion's, the cubic forces are 35% of the harmonic ones. The strongest bonds set that figure, which says little of a loosely held atom. Over all the modes, most of which carry little heat, the phonons' widths are on average 17.9% of their frequencies, and would be 8.9% without four-phonon scattering. Four-phonon collisions make 49% of the scattering of those that carry the heat.", "Half of the heat is carried by phonons below 16 cm⁻¹, and nine tenths below 66, in a spectrum that reaches 145 and whose widest gap runs from 131 to 139. Half is carried by free paths of over 3.5 nm, in modes that hold 1.5% of the heat capacity. Half is carried by phonons that are faster than 1.1 km/s, and half by those that live longer than 3.3 ps. These medians follow whichever modes still carry the heat, so more scattering can raise them.", "By frequency, in steps of 10 cm⁻¹ from zero, the shares of the heat are 26, 29, 9, 6, 5, 7, 9 and 4%, with 4% above 80. By branch, counted from the lowest at each wavevector, the first 6 carry 25, 24, 7, 1, 5 and 4%, and the other 18 together 34%.", "These are the 8 modes with the largest shares of the heat on this mesh of 1,210 wavevectors, each with its number of equivalent wavevectors, its frequency, speed and lifetime, and their joint share: branch 2 at q = (1/11, 0, 0), ×4, 5 cm⁻¹, 1.1 km/s, 71 ps, 4.2%; branch 2 at q = (1/11, 0, 1/5), ×8, 10 cm⁻¹, 1.2 km/s, 22 ps, 3.2%; branch 1 at q = (1/11, 0, 0), ×4, 5 cm⁻¹, 1.1 km/s, 54 ps, 3.1%; branch 1 at q = (2/11, 1/11, 1/5), ×16, 10 cm⁻¹, 1.2 km/s, 16 ps, 3.0%; branch 1 at q = (1/11, 0, 1/5), ×8, 5 cm⁻¹, 0.74 km/s, 50 ps, 2.5%; branch 3 at q = (0, 0, 1/5), ×2, 14 cm⁻¹, 2.6 km/s, 13 ps, 2.5%; branch 2 at q = (1/11, 1/11, 0), ×4, 9 cm⁻¹, 1.3 km/s, 34 ps, 2.5%; branch 2 at q = (2/11, 1/11, 1/5), ×16, 11 cm⁻¹, 1.2 km/s, 11 ps, 2.2%. The modes nearest Γ also stand for the longer waves that the mesh misses, so their shares, and those of the lowest frequencies, depend on the mesh. The four-phonon rates are sampled at random, so the lifetime and share of a mode that is scattered mostly that way can be far off.", "It would be 90% higher without four-phonon scattering, the same with one isotope of each element, and 1% lower by relaxation times, which treat every collision as resisting the flow. Tunnelling between modes gives 43% of it, or 0.14 W/(m K), which is left out of the shares of the heat above. Our own correction for the longest sound waves, which phono3py's mesh samples poorly, gives 6% of the conductivity. In grains of 100 nm, whose walls scatter every phonon, it is 0.30 W/(m K), or 94% as much. That includes 0.14 W/(m K) of tunnelling, which was calculated again with the walls' scattering added to the modes' widths. Of the heat in those grains, tunnelling aside, half is carried below 21 cm⁻¹ and nine tenths below 69, and the lowest three branches carry 50%. With tunnelling, the conductivity within such a grain is 0.30 W/(m K) along a, 0.30 along b and 0.29 along c. Tunnelling isn't calculated again for the mean values without four-phonon scattering and with one isotope of each element, but is held at 0.14 W/(m K).", "By the fitted force constants, the lowest optical mode at Γ is 19 cm⁻¹, moving the atoms mostly perpendicular to c, with 60% of its kinetic energy on Ag (31% on Ag2 and 29% on Ag1) and 39% on I; and the lowest mode of the waves that double the cell, at q = (1/2, 1/2, 0), is 16 cm⁻¹, moving the atoms mostly perpendicular to c, with 56% of its kinetic energy on Ag (56% on Ag2) and 44% on I. Under 40 cm⁻¹ the fit can be off by tens of cm⁻¹, and can hide a weak instability. A mode can be low because its atoms are heavy, so these shares needn't show which atom is held most loosely.", "At 300 K its phonons are strongly damped. Heat then also shifts their frequencies, which is left out, and can change the value by a third or more.", "A separate calculation of its harmonic spectrum, by frozen waves, found no imaginary mode at its own wavevectors."]}, "run_times": {"this_property": ["Drawing of randomly displaced supercells: 2 s on 4 vCPUs (Intel Xeon).", "r²SCAN+rVV10 single point, 128 runs: from 6 s (32 atoms, 2×2×2 k-mesh) to 72 s (40 atoms, 12 k-points) on 16 vCPUs, summing to 45 min.", "r²SCAN+rVV10 single point, 16 runs (24 atoms, 9 k-points): 39 to 56 s each on 4 vCPUs (Intel Xeon), summing to 13 min.", "r²SCAN DFPT permittivity and Born charges with their ground state (8 atoms, 75 k-points, further k-points of its own for the field's response): 46 s on 16 vCPUs (Intel Xeon).", "phono3py and FourPhonon, phonon Boltzmann transport with three-phonon scattering and randomly sampled four-phonon processes, after a fit of force constants to given forces (8 atoms, 1,210 three-phonon q-points): 3.1 min on 16 vCPUs (AMD EPYC).", "Together these used 14 vCPU-hours."]}}